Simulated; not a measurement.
{"formula": "SrCaSe2", "space_group": "P4/nmm", "property": "self-trapping of a carrier as a small polaron", "of": {"carrier": "electron"}, "method": {"name": "r²SCAN+rVV10 supercell at one k-point, searched from several distortions in PBEsol, with the carrier's self-interaction avoided by taking its energy from an orbital of the distorted, neutral cell and its forces from a run with a twentieth of it", "program": "VASP 6.6.1, with our DFT code for the permittivities", "known_error": "In 34 cases in oxides and halides, of which only three were free holes, it agreed with measurement on whether a carrier traps itself."}, "notes": ["A starting distortion around a single atom was calculated for Ca and Sr, and for no other element.", "The remaining notes are on the crystal's structure and ground state.", "The gap in r²SCAN+rVV10 is typically 20 to 30% too narrow, by our tests."], "caution": "The crystal's structure or ground state is in some doubt; see the notes after the results.", "structure": {"origin_choice": 2, "cell": {"a": 4.31, "c": 12.135}, "sites": [["Sr", "2c", 0.25, 0.25, 0.1284], ["Ca", "2c", 0.25, 0.25, 0.6216], ["Se", "2c", 0.25, 0.25, 0.3809], ["Se", "2c", 0.25, 0.25, 0.8688]], "relaxed_in": "r²SCAN+rVV10", "starting_structure": "a calculated one from the Open Quantum Materials Database"}, "values": {"trapping_energy_eV": 0.0}, "ground_state": {"method": "r²SCAN+rVV10", "program": "our DFT code", "energy_above_hull_meV_per_atom": 20, "magnetic_order": "none"}, "notes_on_the_results": {"notes": ["The supercell has 48 atoms, and its images lie 9.6 Å apart. In that cell, at one mean-value k-point, away from Γ, VASP relaxed three starting distortions with PBEsol, in which none bound the electron, and then the likeliest of them with r²SCAN+rVV10. In r²SCAN+rVV10, at that k-point, the undistorted cell's lowest empty orbital is 59% on Sr, 23% on Ca and 18% on Se, counting only what lies within spheres about the atoms, which would miss much of it if it is s-like.", "No self-trapped electron was found. From the likeliest starting structure it spread too far to count as localised in both functionals, even when the forces that it exerts on the atoms were artificially increased. So the trapping energy is given as 0. A large polaron, wider than the cell, isn't ruled out.", "The remaining notes are on the crystal's structure and ground state.", "Another structure of this formula, one from Alexandria in space group R-3m, lies 10 meV per atom below the crystal."]}, "run_times": {"this_property": ["Our DFT code, r²SCAN single point, 2 runs (8 atoms): 6 s (50 k-points) and 8 s (243 k-points) on 4 vCPUs (AMD EPYC).", "Our DFT code, r²SCAN single point with band energies, 3 runs (8 atoms, 50 k-points): from 6 s (bands at 5 k-points) to 13 s (bands at 40 k-points) on 4 vCPUs (AMD EPYC), summing to 27 s.", "Our DFT code, r²SCAN DFPT Γ-point phonons, permittivity and Born charges with their ground state (8 atoms, 100 k-points, further k-points of its own for the field's response): 31 s on 16 vCPUs (AMD EPYC)."]}}